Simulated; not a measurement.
{"material": "amorphous SiO₂/largely crystalline HfO₂ with an oxide layer of 75% Ti and 25% Mg", "family": "dipole layers between amorphous silica and largely crystalline hafnia", "design": {"dopant": "Mg", "codopant": "Ti", "share": 75}, "added_cations_1e14_per_cm2": {"Mg": 1.81, "Ti": 5.44}, "method": "Learned potentials made this structure. NEP89 quenched the two films, and PET-MAD relaxed them, and then, with every mass set to 25 u, melted the middle of the stack at 5000 K, held it at 3200 K for 4.5 ps, cooled it to 1400 K in 9 ps and then to 100 K, and relaxed it. r²SCAN at 500 eV (PAW, Γ point, dipole correction) then relaxed it for up to 12 steps, towards 0.12 eV/Å. Atoms tagged 0 stayed where the potentials put them, and those tagged 2 moved as one body. The undoped stacks' and crystalline oxides' values were calculated beforehand in the DFT code, with the same PAW files. A threshold shift is the vacuum step of a blank, which is the same stack with a layer of HfO₂, less this stack's.", "check_against_measurements": "This method missed its check: for six elements, differences between mean shifts were 0.32 V off, where 0.25 was allowed and predicting no change gives 0.44. That supports a large change's direction, and not its size. The other quantities are unchecked. Measured with Ti alone, in other stacks: about +0.25 V for 1 nm of its oxide (Maeng et al., Applied Physics Letters 96, 082905, 2010).", "limits": "There is no silicon channel, gate metal or fixed charge, and the layer was put at the interface by hand. The potentials have no explicit long-range electrostatics. PET-MAD's energies favour large dipoles more than r²SCAN's do, so it probably exaggerates differences between layers. The slab's free faces can set its gap. The melt's height is fixed by an assumed volume for each oxide, which the added thickness mostly repeats.", "note": "This is one small glass. Its step scatters from glass to glass by 0.6 to 1.2 V, depending on the layer, so only the mean of many is a prediction. A state's shares are as the DFT code divides it among the atoms, and another division would give other shares.", "zero_of_the_shifts": "The blank only adds HfO₂ to HfO₂, which should shift nothing, yet its vacuum step lies 0.26 ± 0.05 V from that of the stack with no layer, for an unknown cause. So the zero of these shifts is unsure by about that much, and those from the blank were mostly more negative than the measured ones. This layer's mean shift is negative from the blank and positive from the stack with no layer, so the calculation doesn't show which way it moves a threshold.", "threshold_shift_of_all_cells_V": {"mean": -0.209, "standard_error": 0.064, "cells": 125, "mean_from_the_stack_with_no_layer": 0.057}, "r2SCAN": {"vacuum_step_hafnia_less_silica_eV": -0.568, "slab_gap_eV": 3.05, "highest_filled_state_shares": {"O": 0.95, "Si": 0.0, "Hf": 0.05, "Ti": 0.0, "Mg": 0.0}, "lowest_empty_state_shares": {"O": 0.18, "Si": 0.0, "Hf": 0.01, "Ti": 0.81, "Mg": 0.0}, "threshold_shift_V": -0.86, "largest_force_left_eV_per_angstrom": 0.086, "dopants": {"Mg": {"effective_coordination_number": 3.73, "oxygen_bond_angstrom": 1.983, "share_of_its_oxygens_on_Si": 0.38, "share_of_its_oxygens_on_Hf": 0.5}, "Ti": {"effective_coordination_number": 4.53, "oxygen_bond_angstrom": 1.874, "share_of_its_oxygens_on_Si": 0.57, "share_of_its_oxygens_on_Hf": 0.38}}, "Si_O_Si_bridges": 41, "oxygens_on_one_Si": 15, "O_O_bonds": 0}, "structure_from_the_learned_potentials": {"cell_angstrom": [10.5, 10.5, 29.0], "elements": "O Si Si Si O O O Si O O O Si Si O Si O Si Si Si O Si O O Si O O O Si Si O O O O O Si O O Si O O Si O O O O Si O O Si O O O O Si O Si O O O Si Si O O Si O O O O O O O O O O O O O O O Hf O O O Hf O O O Hf O O Hf O Hf O O O O Hf O O O Hf O O Hf O O Hf Hf Hf O O O Hf O Hf O O O O O Hf Hf Hf Hf O O O Hf Hf O O Hf O O O Hf Hf Hf O Hf O O O O O O Ti O Ti Mg O O O O Mg O Ti Ti O Ti O Ti O O O", "tags": "0011110000011011100100011010011000111010011111001101010011111000110111101221211111121212122121112112222112212112212122121212211112221222112122211111111111111111111111", "positions_angstrom": [[3.377, 3.662, 6.06], [4.443, 4.417, 7.044], [7.235, 6.703, 9.215], [2.198, 1.341, 10.983], [6.798, 6.615, 18.116], [1.456, 6.624, 12.397], [4.053, 10.207, 8.509], [3.452, 9.07, 7.506], [10.32, 10.194, 5.873], [0.429, 7.787, 7.157], [9.6, 4.135, 7.371], [5.461, 7.737, 11.37], [4.562, 10.369, 10.04], [0.727, 4.237, 5.416], [3.325, 5.301, 15.225], [3.187, 0.062, 10.879], [0.229, 7.462, 13.098], [1.226, 7.245, 8.505], [0.24, 4.218, 8.49], [2.838, 3.784, 15.419], [5.361, 7.169, 6.988], [0.87, 9.965, 8.328], [9.397, 2.346, 5.383], [9.682, 8.511, 10.368], [0.868, 1.307, 10.069], [4.699, 8.564, 6.602], [7.895, 2.387, 10.65], [9.644, 3.925, 5.784], [10.428, 0.563, 9.004], [0.836, 8.387, 14.33], [9.417, 10.068, 9.868], [4.219, 6.012, 6.921], [7.773, 5.666, 8.016], [6.551, 6.678, 5.996], [0.313, 1.742, 13.301], [3.094, 2.595, 10.526], [10.167, 3.68, 9.888], [0.819, 9.331, 6.828], [3.552, 5.548, 13.612], [2.749, 7.837, 8.343], [1.814, 3.294, 6.263], [8.434, 7.641, 9.732], [1.706, 1.472, 12.5], [6.436, 10.25, 15.179], [3.208, 7.096, 17.896], [2.984, 6.145, 12.204], [6.019, 4.172, 6.651], [0.948, 5.666, 8.601], [6.333, 2.231, 11.059], [5.571, 1.139, 10.145], [9.992, 1.498, 7.75], [9.892, 8.351, 11.975], [1.41, 1.772, 5.852], [3.976, 3.878, 10.184], [2.364, 9.515, 6.377], [7.235, 5.285, 6.506], [3.928, 7.38, 11.739], [5.518, 3.707, 10.825], [0.56, 7.871, 9.826], [9.112, 3.436, 11.13], [7.605, 9.284, 15.97], [4.112, 3.984, 8.568], [5.928, 7.349, 8.516], [10.37, 1.303, 6.169], [6.324, 6.465, 10.658], [9.897, 2.731, 12.396], [1.483, 3.366, 7.861], [6.159, 2.042, 12.643], [5.43, 9.082, 10.502], [8.426, 4.805, 11.47], [3.243, 5.094, 10.973], [8.346, 4.826, 5.39], [8.752, 0.097, 16.146], [3.302, 5.365, 21.8], [10.301, 0.114, 21.797], [8.555, 1.543, 19.968], [6.801, 7.892, 21.61], [1.509, 4.038, 19.785], [10.369, 4.333, 17.917], [3.4, 8.282, 19.518], [4.958, 6.749, 19.935], [1.62, 1.493, 19.931], [5.198, 9.239, 19.51], [10.302, 3.891, 23.186], [8.626, 6.736, 19.924], [8.55, 2.597, 23.557], [5.078, 4.039, 19.689], [1.552, 1.227, 22.079], [1.616, 9.283, 19.756], [5.051, 7.849, 23.565], [3.302, 3.889, 23.182], [2.169, 6.258, 15.851], [5.054, 1.226, 22.079], [9.608, 6.452, 13.707], [1.538, 6.734, 19.942], [6.803, 1.291, 18.071], [3.3, 2.638, 21.596], [8.613, 0.266, 18.303], [4.861, 1.542, 19.827], [1.556, 5.037, 23.616], [3.302, 0.111, 21.794], [8.552, 6.483, 22.097], [1.551, 2.597, 23.55], [6.56, 4.13, 17.624], [1.505, 5.514, 18.313], [8.552, 10.294, 23.613], [10.303, 5.367, 21.804], [6.868, 8.104, 19.463], [10.301, 9.146, 23.192], [1.458, 0.23, 18.285], [3.248, 9.631, 17.756], [5.052, 2.596, 23.552], [10.294, 2.642, 21.598], [8.643, 5.53, 18.18], [5.052, 5.036, 23.615], [10.313, 8.14, 19.522], [10.293, 7.894, 21.611], [8.549, 7.85, 23.572], [10.323, 6.824, 17.957], [6.8, 2.64, 21.597], [6.705, 7.888, 15.383], [8.551, 1.23, 22.082], [6.719, 2.778, 19.411], [5.054, 6.478, 22.093], [6.803, 3.889, 23.185], [8.52, 9.297, 19.773], [2.714, 1.855, 17.579], [8.924, 8.443, 15.288], [2.475, 8.313, 16.186], [3.302, 9.145, 23.189], [6.804, 5.365, 21.802], [1.553, 10.292, 23.61], [10.263, 2.936, 19.468], [5.051, 10.292, 23.611], [1.549, 7.85, 23.564], [8.554, 5.038, 23.617], [5.015, 5.5, 18.285], [3.246, 2.917, 19.457], [6.802, 9.144, 23.191], [8.432, 4.003, 19.5], [1.552, 6.48, 22.093], [6.803, 0.112, 21.797], [3.3, 7.89, 21.608], [8.247, 5.442, 16.104], [6.252, 7.824, 12.772], [5.02, 10.229, 13.182], [7.249, 9.212, 17.579], [5.551, 1.205, 14.191], [4.807, 5.383, 16.0], [2.436, 2.089, 15.698], [5.105, 0.25, 18.303], [1.377, 10.191, 16.074], [3.877, 1.355, 14.91], [0.81, 2.18, 14.786], [10.032, 0.332, 13.611], [6.708, 5.102, 12.109], [10.325, 9.506, 18.029], [6.483, 4.41, 15.703], [8.116, 6.622, 14.731], [3.904, 8.349, 14.969], [10.254, 9.888, 15.134], [6.852, 5.389, 14.046], [5.474, 8.805, 14.173], [3.246, 4.474, 18.054], [10.288, 1.525, 18.044], [6.254, 2.789, 15.166]]}, "structure_after_r2SCAN": {"cell_angstrom": [10.5, 10.5, 29.0], "elements": "O Si Si Si O O O Si O O O Si Si O Si O Si Si Si O Si O O Si O O O Si Si O O O O O Si O O Si O O Si O O O O Si O O Si O O O O Si O Si O O O Si Si O O Si O O O O O O O O O O O O O O O Hf O O O Hf O O O Hf O O Hf O Hf O O O O Hf O O O Hf O O Hf O O Hf Hf Hf O O O Hf O Hf O O O O O Hf Hf Hf Hf O O O Hf Hf O O Hf O O O Hf Hf Hf O Hf O O O O O O Ti O Ti Mg O O O O Mg O Ti Ti O Ti O Ti O O O", "tags": "0011110000011011100100011010011000111010011111001101010011111000110111101221211111121212122121112112222112212112212122121212211112221222112122211111111111111111111111", "positions_angstrom": [[3.377, 3.662, 6.06], [4.443, 4.417, 7.044], [7.235, 6.697, 9.216], [2.183, 1.382, 10.98], [6.576, 6.834, 17.933], [1.43, 6.744, 12.338], [4.053, 10.207, 8.509], [3.452, 9.07, 7.506], [10.32, 10.194, 5.873], [0.429, 7.787, 7.157], [9.6, 4.135, 7.371], [5.45, 7.798, 11.282], [4.555, 10.416, 10.028], [0.727, 4.237, 5.416], [3.232, 5.471, 15.042], [3.177, 0.109, 10.866], [0.184, 7.541, 13.06], [1.226, 7.245, 8.505], [0.24, 4.218, 8.49], [2.777, 3.939, 15.186], [5.361, 7.169, 6.988], [0.87, 9.965, 8.328], [9.397, 2.346, 5.383], [9.658, 8.534, 10.334], [0.86, 1.312, 10.064], [4.699, 8.564, 6.602], [7.875, 2.446, 10.506], [9.644, 3.925, 5.784], [10.428, 0.563, 9.004], [0.754, 8.51, 14.271], [9.391, 10.086, 9.832], [4.219, 6.012, 6.921], [7.773, 5.666, 8.016], [6.551, 6.678, 5.996], [0.24, 1.857, 13.224], [3.065, 2.645, 10.532], [10.183, 3.694, 9.882], [0.819, 9.331, 6.828], [3.578, 5.689, 13.453], [2.749, 7.837, 8.343], [1.814, 3.294, 6.263], [8.418, 7.668, 9.699], [1.663, 1.565, 12.482], [6.296, 10.411, 15.036], [2.966, 7.332, 17.676], [2.948, 6.263, 12.077], [6.019, 4.172, 6.651], [0.948, 5.666, 8.601], [6.333, 2.293, 10.983], [5.542, 1.202, 10.105], [9.992, 1.498, 7.75], [9.849, 8.423, 11.939], [1.41, 1.772, 5.852], [3.934, 3.923, 10.167], [2.364, 9.515, 6.377], [7.235, 5.285, 6.506], [3.893, 7.48, 11.572], [5.478, 3.756, 10.785], [0.536, 7.879, 9.81], [9.058, 3.497, 11.046], [7.477, 9.431, 15.799], [4.112, 3.984, 8.568], [5.928, 7.349, 8.516], [10.37, 1.303, 6.169], [6.308, 6.496, 10.647], [9.817, 2.834, 12.332], [1.483, 3.366, 7.861], [6.263, 2.182, 12.577], [5.467, 9.146, 10.426], [8.346, 4.868, 11.33], [3.184, 5.169, 10.881], [8.346, 4.826, 5.39], [8.583, 0.28, 15.927], [3.062, 5.635, 21.583], [10.061, 0.384, 21.58], [8.326, 1.798, 19.741], [6.561, 8.162, 21.393], [1.286, 4.294, 19.586], [10.147, 4.564, 17.725], [3.192, 8.534, 19.305], [4.702, 7.004, 19.717], [1.386, 1.754, 19.708], [4.999, 9.491, 19.296], [10.062, 4.161, 22.968], [8.405, 7.003, 19.715], [8.31, 2.867, 23.34], [4.862, 4.287, 19.498], [1.311, 1.497, 21.862], [1.395, 9.538, 19.545], [4.811, 8.119, 23.348], [3.062, 4.159, 22.965], [2.059, 6.441, 15.575], [4.813, 1.496, 21.862], [9.56, 6.526, 13.647], [1.315, 6.995, 19.729], [6.577, 1.495, 17.864], [3.06, 2.908, 21.379], [8.4, 0.506, 18.1], [4.631, 1.795, 19.613], [1.315, 5.307, 23.399], [3.061, 0.381, 21.577], [8.312, 6.753, 21.88], [1.311, 2.867, 23.333], [6.368, 4.338, 17.463], [1.28, 5.744, 18.131], [8.312, 10.564, 23.396], [10.062, 5.637, 21.587], [6.663, 8.36, 19.258], [10.061, 9.416, 22.975], [1.248, 0.458, 18.082], [3.06, 9.872, 17.574], [4.812, 2.866, 23.334], [10.054, 2.912, 21.381], [8.429, 5.767, 18.02], [4.812, 5.306, 23.398], [10.099, 8.387, 19.309], [10.053, 8.164, 21.394], [8.309, 8.12, 23.355], [10.106, 7.055, 17.753], [6.56, 2.91, 21.38], [6.579, 8.055, 15.228], [8.311, 1.5, 21.865], [6.5, 3.007, 19.2], [4.814, 6.748, 21.876], [6.563, 4.159, 22.968], [8.315, 9.565, 19.584], [2.544, 2.078, 17.381], [8.797, 8.595, 15.123], [2.314, 8.496, 15.976], [3.062, 9.415, 22.972], [6.564, 5.635, 21.585], [1.313, 10.562, 23.393], [10.041, 3.169, 19.256], [4.81, 10.562, 23.394], [1.309, 8.12, 23.347], [8.313, 5.308, 23.4], [4.802, 5.732, 18.106], [3.026, 3.176, 19.26], [6.562, 9.414, 22.974], [8.21, 4.25, 19.323], [1.312, 6.75, 21.876], [6.562, 0.382, 21.58], [3.059, 8.16, 21.391], [8.071, 5.637, 15.95], [6.206, 7.978, 12.686], [4.975, 10.434, 12.998], [7.117, 9.388, 17.393], [5.481, 1.367, 14.086], [4.678, 5.598, 15.85], [2.348, 2.261, 15.526], [4.839, 0.502, 18.097], [1.239, 10.385, 15.897], [3.803, 1.467, 14.808], [0.676, 2.353, 14.699], [9.966, 0.441, 13.473], [6.623, 5.051, 12.029], [10.115, 9.734, 17.793], [6.337, 4.602, 15.564], [7.986, 6.777, 14.551], [3.781, 8.577, 14.796], [10.116, 10.046, 15.029], [6.728, 5.534, 13.892], [5.357, 8.994, 14.012], [3.027, 4.71, 17.844], [10.073, 1.754, 17.833], [6.116, 2.974, 15.035]]}, "run_times": ["melt and quench of 2 cells with the learned potential PET-MAD, 64 runs (166 atoms): 2,293 to 5,733 s each on 4 vCPUs (AMD EPYC, Intel Xeon).", "r²SCAN relaxation, 127 runs (166 atoms): 90 to 1,188 s each on 16 vCPUs (AMD EPYC, Intel Xeon).", "HSE06 single point, 4 runs (166 atoms): 429 to 590 s each on 16 vCPUs (AMD EPYC)."]}